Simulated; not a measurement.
{"title": "A matched pair for the selective deposition of Ru: Ru(PhEt)(Et-chd), with BuPO₃H₂ as the inhibitor, on Ru(0001) and on SiO₂", "precursor": "Ru(PhEt)(Et-chd) [(1-ethyl-1,4-cyclohexadiene)(ethylbenzene)ruthenium]", "inhibitor": "BuPO₃H₂ [butylphosphonic acid]", "co-reactant": "H₂ [hydrogen]", "series": ["Selective deposition: each precursor, after BuPO₃H₂ [butylphosphonic acid], on two surfaces. The first is bare Ru(0001), and the second is amorphous SiO₂ with 4.1 OH per nm²", "Selective deposition: Ru(PhEt)(Et-chd) [(1-ethyl-1,4-cyclohexadiene)(ethylbenzene)ruthenium], after each inhibitor, on two surfaces. The first is bare Ru(0001), and the second is amorphous SiO₂ with 4.1 OH per nm²"], "method": "Plane-wave PAW DFT, on periodic slabs. Learned potentials quenched any glass and proposed the poses and paths, and r²SCAN+rVV10 refined the lowest, so it gives the structures, bond lengths and charges. The other functionals' energies are single points on those structures, with hybrids only where the slab has a gap. A lower pose or path may exist, and only a few sorts of first reaction were searched. On a layer those were up to three sorts at what is left of the surface, and one attack on the inhibitor.", "known_errors": "Such calculations failed our test of whether they predict a measured selectivity. A kinetic rule, which we fixed beforehand, turned their energies into a call of growth on one surface, on the other, or with no selectivity. It was right for 22 of 50 published cases (44%), where always saying “no selectivity” is right for 25. Of the 25 selective cases it got 6 and had 3 backwards, and it called 9 of the other 25 selective. Where all the functionals agreed it was right for 19 of 38. On 24 further cases it got 11, as does that same guess. This tests the slabs, the energies and that rule together, and says nothing of any one energy's accuracy. The simpler comparisons of rates that are given here weren't tested themselves, and neither they nor the methods' agreement should be read as a forecast of whether or where a film grows. Each surface is one small, ideal patch, which is taken to stay as it is. A rate is that of the most reactive site that was found, however scarce, so a face with few such sites can seem as reactive as one with many. Steps, grain boundaries, dirt, later reactions, the precursor's decomposition in the gas and the growth of nuclei are left out, so a ratio of first steps' rates isn't a film's selectivity. This method's transition states missed our check against measurements: r²SCAN+rVV10 put 18 of 19, mostly of small molecules on silicon and metals, lower against the gas than experiments do, and was off by 0.38 eV on average (76% of their mean size, or 3.7 decades in a rate at 250 °C), and rev-vdW-DF2 by 0.30 eV (59%). A second check judged r²SCAN+rVV10's mean errors by pass marks that we fixed beforehand. Its measurements are mostly of small molecules, and its desorptions mostly of weakly bound ones, near 200 K. The 55 free-energy barriers to desorption from metals were 22% off, mostly too high, which passes, but is no better than guessing one value for all (rev-vdW-DF2 was 30% off, mostly too low, and misses). Without Au and Ag r²SCAN+rVV10's error is 32%, which would miss. The 31 on bare oxides and graphite were 18% off, which passes (rev-vdW-DF2 was 29% off, and misses). The 20 prefactors of desorption were 1.5 decades off, mostly too high, which only just passes, but is no better than guessing one value for all. The 16 free-energy barriers to a first reaction on metals were 26% off, mostly too low, which misses (rev-vdW-DF2 was 26% off, mostly too low, and misses). The 14 free-energy barriers to a layer's decomposition on metals were 51% off, mostly too high, which misses, and is no better than guessing one value for all (rev-vdW-DF2 was 50% off, and misses). The worst was four times too high, in a perfect layer that left its fragments no free site, and 3 more layers gave no value. The 10 chances that a precursor reacts at a collision were 4.2 decades off, too high in 8, which misses, and is no better than guessing one value for all (rev-vdW-DF2 was 4.0 decades off, too high in 8, and misses). About half of those references are our estimates from the dose that saturates a face, whereas the calculation is for its best site. The 12 chances that H₂ or CH₄ reacts at a collision with a metal were 1.6 decades off, too high in 12, which passes (rev-vdW-DF2 was 1.0 decades off, too high in 10, and passes). The 43 full layers' densities were 27% off, which misses. On metals the outcome was right for 42 of 43 molecules that react on heating, and 18 of 27 that leave whole, which misses. Another 5 of its slowest cases hadn't ended. No rate was checked for a precursor of Mo, Ru or Hf, on a native oxide, or for any precursor on a layer. The SiO₂ slab isn't in its lowest form. The values here count from the slab as it was prepared, unless they say otherwise.", "definitions": "Energies are electronic ones, in eV, with no zero-point term. A binding energy, a top and a reaction energy count from the surface and the molecule apart, and are negative where they lie lower. A reaction's top is its highest saddle, or what stands in for one, and its products may lie higher still. Its barrier is that top above the whole molecule's bound state, as it's given. No barrier was searched between that state and the gas or a path's start, so the desorption barrier is taken as the binding's size. A reaction's values are those of the site where its path was followed, and its product may lie lower at another. A table of the fastest reaction's rates takes each method's own fastest at each temperature. But on a layer each reaction's way in from the gas was followed too, and gives the top where it's the harder step. A layer's loss counts from the intact layer, with any co-reactant apart. It's that of one of the better-held molecules, so a weaker one may go sooner, and the last ones later. A method that has no value for it is given r²SCAN+rVV10's in the fates. Those and the uptakes are a freshly dosed layer's, before any co-reactant. A star marks what is bound to the surface, and ·H a molecule or ligand that has taken up a hydrogen.", "rates": {"about": "Rates are by transition-state theory, from each named method's energies on r²SCAN+rVV10's structures, with a value for each temperature. The spread is the range of the methods' logarithms. rev-vdW-DF2 and optB88-vdW are close kin, so their agreement shows little. Gases are ideal, with their translation, rigid rotation, symmetry number and spin. Calculated vibrations are r²SCAN+rVV10's harmonic ones, of the whole molecule and of the surface's light atoms that it engages. A small imaginary one counts as real, and any under 50 cm⁻¹ is raised to that. Estimated vibrations come from a rule of ours, which turns a gas's rigid motions into soft vibrations and is fitted to calculated ones, so their prefactors are only typical ones. On 919 calculated states, most of them outside that fit, it misses the free energy's thermal part by 12% on average (about 13-fold in a rate at 280 °C), and by far more with bulky ligands, so it's shifted to match a like calculated state where there is one. For a bulky precursor that is bonded or reacting on an insulator's layer, that shift instead comes from fits of ours to how tightly its structure is held, made on about 4,000 calculated states. With each face left out in turn, they miss those states' thermal part by 5% on average (about threefold in a rate at 250 °C). They're less sure in the most crowded states, and at a top that is no saddle. On a conductor's layer the same fits are used, and are less sure, since they were made on insulators. They're corrected there by half of their mean miss on the clean face, for that precursor or else for others. Every site is taken to cover 0.2 nm², to match the calculated one, to ignore its neighbours and to trap each molecule that strikes it while it's empty. Desorption follows from that by detailed balance. “At once” marks a constant over kT/h, about 10¹³ s⁻¹, where this theory fails and no spread is given. A reaction's rate is how fast an unreacted site is converted for good, if that were its only reaction. A product can fall back until its by-product leaves, or until a further step uses it up, which is assumed to take a second. Only the time that a site spends unreacted is counted, so a rate can exceed that step's. A layer's group that leaves as a molecule counts as lost only once it's in the gas. An H atom that splits off an arriving molecule on a metal is assumed not to return. The rate includes the wait for a molecule, so it can't exceed the collisions, and methods that all reach that limit may still differ on the barrier. Tunnelling, other conformers and a weakly bound molecule's free gliding are left out, so the spread isn't the whole error. These are single steps on an ideal face, and not rates of growth.", "celsius": [150, 250, 350], "pressures_Pa": {"precursor": 10, "inhibitor": 100, "co-reactant": 100}}, "surfaces": {"Ru(0001)": {"is": "bare Ru(0001)", "work_function_eV": {"r²SCAN+rVV10": 5.15}}, "SiO₂": {"is": "amorphous SiO₂ with 4.1 OH per nm²", "note": "This is one patch of 1.5 nm² of one glass, whose sites differ from each other and from other patches'. It has strained small rings, and hollows about 5 Å deep.", "its_form_here": "These are the values of another form of the surface, 0.02 eV below the prepared one in r²SCAN+rVV10, to which it relaxed once a molecule was taken off.", "slab's_band_edges_from_the_vacuum_eV": {"r²SCAN+rVV10": {"highest_filled": -7.92, "lowest_empty": -1.73}, "HSE06-D3(BJ)": {"highest_filled": -8.86, "lowest_empty": -1.54}}}}, "precursor_on_the_clean_surfaces": {"Ru(0001)": {"cell": "1.01 nm², 64 atoms before the gas, 3×3 k-points and 510 eV", "doubts": ["Some of these results are doubtful; see the notes after them."], "whole_molecule": {"shortest_distances_Å": {"its Ru to the face's Ru": 2.38, "its C to the face's Ru": 2.14}, "its_most_stretched_bond": "Ru–C, by 91%", "bader_charge_of_the_bound_molecule_e": -0.54, "binding_energy_eV": {"r²SCAN+rVV10": -3.4, "rev-vdW-DF2": -2.82, "optB88-vdW": -2.79, "spread": "0.61 eV (18%)"}, "vibrations": "calculated", "desorption": {"log10_prefactor_per_second_at_250_C": 18.6, "log10_rate_constant_per_second": {"r²SCAN+rVV10": [-23.3, -15.2, -9.8], "rev-vdW-DF2": [-16.3, -9.6, -5.1], "optB88-vdW": [-16.0, -9.3, -4.9], "spread": [7.3, 5.9, 4.9]}}}, "fastest_reaction_by_r²SCAN+rVV10_at_250_C": {"equation": "Ru(PhEt)(Et-chd) → Ru(PhEt)* + Et-chd*", "doubts": ["Some of these results are doubtful; see the notes after them."], "sort": "scission of its Ru–Et-chd bond", "lengths_at_its_top_Å": {"Ru–C, parting": 2.86}, "bader_charge_of_the_gas's_atoms_at_its_end_e": -0.43, "reaction_energy_eV": {"r²SCAN+rVV10": -4.92, "rev-vdW-DF2": -4.2, "optB88-vdW": -4.24, "spread": "0.72 eV (15%)"}, "vibrations": "calculated", "log10_prefactor_per_second_at_250_C": 14.5, "notes_on_the_results": {"doubts": ["Its saddle is that of one stage of the reaction, and wasn't joined to the reactants and the product, so a higher one may lie on the way.", "On its path the molecule comes near its periodic image, so the values include that contact."]}}, "notes_on_the_results": {"doubts": ["The bound molecule comes within 2.3 Å of its periodic image, so its energy includes that contact.", "The bound molecule has a bond far longer than in the gas (Ru–C, by 91%), so it's only loosely called whole. Its binding, and the barriers that count from it, are those of a molecule that has already opened or partly come apart."]}}}, "inhibitor_on_the_clean_surfaces": {"Ru(0001)": {"cell": "1.01 nm², 64 atoms before the gas, 3×3 k-points and 540 eV", "whole_molecule": {"shortest_distances_Å": {"its O to the face's Ru": 2.14}, "bader_charge_of_the_bound_molecule_e": -0.06, "binding_energy_eV": {"r²SCAN+rVV10": -1.78, "rev-vdW-DF2": -1.46, "optB88-vdW": -1.57, "spread": "0.32 eV (18%)"}, "vibrations": "calculated", "desorption": {"log10_prefactor_per_second_at_250_C": 18.9, "log10_rate_constant_per_second": {"r²SCAN+rVV10": [-2.1, 2.0, 4.7], "rev-vdW-DF2": [1.8, 5.1, 7.3], "optB88-vdW": [0.4, 4.0, 6.4], "spread": [3.9, 3.1, 2.6]}}}, "fastest_reaction_by_r²SCAN+rVV10_at_250_C": {"equation": "BuPO₃H₂ → O₂P(OH)Bu* + H*, by O–H scission", "sort": "scission of its O–H bond", "lengths_at_its_top_Å": {"O–H, parting": 1.25}, "bader_charge_of_the_gas's_atoms_at_its_end_e": -0.94, "reaction_energy_eV": {"r²SCAN+rVV10": -2.9, "rev-vdW-DF2": -2.42, "optB88-vdW": -2.52, "spread": "0.48 eV (17%)"}, "vibrations": "calculated", "log10_prefactor_per_second_at_250_C": 12.6}, "other_reactions": [{"equation": "BuPO₃H₂ → C₄H₁₀O₃P* + H*, by C–H scission", "doubts": ["Some of these results are doubtful; see the notes after them."], "r²SCAN+rVV10": {"reaction_energy_eV": -2.25}, "notes_on_the_results": {"doubts": ["On its path the molecule comes near its periodic image, so the values include that contact.", "Its reaction energy is that of a lower form of the product, to which no way was calculated."]}}]}, "SiO₂": {"cell": "1.45 nm², 101 atoms before the gas, 1×1 k-points and 540 eV", "whole_molecule": {"shortest_distances_Å": {"its O to the face's H": 1.61, "its H to the face's O": 1.77}, "bader_charge_of_the_bound_molecule_e": 0.02, "binding_energy_eV": {"r²SCAN+rVV10": -1.62, "rev-vdW-DF2": -1.52, "optB88-vdW": -1.73, "HSE06-D3(BJ)": -1.7, "ωB97M-V": -1.57, "spread": "0.21 eV (13%)"}, "vibrations": "calculated", "desorption": {"log10_prefactor_per_second_at_250_C": 20.7, "log10_rate_constant_per_second": {"r²SCAN+rVV10": [2.3, 5.8, 8.2], "rev-vdW-DF2": [3.5, 6.8, 9.0], "optB88-vdW": [1.0, 4.8, 7.3], "HSE06-D3(BJ)": [1.3, 5.0, 7.5], "ωB97M-V": [2.9, 6.3, 8.6], "spread": [2.5, 2.0, 1.7]}}}, "fastest_reaction_by_r²SCAN+rVV10_at_250_C": {"equation": "OH* + BuPO₃H₂ → O₂P(OH)Bu* + H₂O", "sort": "condensation of its O–H with the face's O–H group", "lengths_at_its_top_Å": {"O–H, parting": 1.57, "Si–O, parting": 2.0, "H–O, forming": 1.0, "Si–O, forming": 1.71}, "reaction_energy_with_the_by_product_in_the_gas_eV": {"r²SCAN+rVV10": -0.85, "rev-vdW-DF2": -0.8, "optB88-vdW": -0.96, "HSE06-D3(BJ)": -0.97, "ωB97M-V": -0.88, "spread": "0.17 eV (20%)"}, "the_same_with_the_product_settled_to_a_lower_form_which_the_rates_do_not_use_eV": {"r²SCAN+rVV10": -1.06, "rev-vdW-DF2": -1.01, "optB88-vdW": -1.19, "HSE06-D3(BJ)": -1.18, "ωB97M-V": -1.04, "spread": "0.18 eV (17%)"}, "desorption_barrier_of_the_by_product_eV": {"r²SCAN+rVV10": 0.46, "rev-vdW-DF2": 0.36, "optB88-vdW": 0.41, "HSE06-D3(BJ)": 0.38, "ωB97M-V": 0.41, "spread": "0.10 eV (22%)"}, "vibrations": "calculated", "log10_prefactor_per_second_at_250_C": 12.1}, "other_reactions": [{"equation": "BuPO₃H₂ → O₂P(OH)Bu* + H*, by O–H scission, opening one of the face's Si–O bonds", "doubts": ["Some of these results are doubtful; see the notes after them."], "r²SCAN+rVV10": {"reaction_energy_eV": -1.45}, "notes_on_the_results": {"doubts": ["At 250 °C its product mostly falls back.", "Its top has no imaginary vibration among the atoms that were moved, so it's very flat, or needs more of the face to move.", "Its reaction energy is that of a lower form of the product, to which no way was calculated."]}}]}}, "inhibitor_layers": {"Ru(0001)": {"form": "a layer of PC₄H₁₀O₃ from BuPO₃H₂, held by O–Ru bonds (BuPO₃H₂ → PC₄H₁₀O₃* + ½ H₂)", "molecules_in_the_cell": 9, "molecules_per_nm2": 5.7, "height_Å": 8.9, "bonds_to_the_face": {"O–Ru": {"for_each_molecule": 2.3, "mean_Å": 2.16}}, "share_of_the_face_hidden_from_above": 1.0, "widest_opening_from_above_Å": 0.0, "widest_opening_with_one_missing_Å": 2.2, "energy_of_adding_the_first_eV": {"r²SCAN+rVV10": -2.27, "rev-vdW-DF2": -1.89, "optB88-vdW": -2.03, "spread": "0.38 eV (17%)"}, "loss_by_heat": {"equation": "2 PC₄H₁₀O₃* → P₂C₈H₁₈O₅* + H₂O*", "doubts": ["An acid's layer on a metal may also decompose by C–H scission, which wasn't searched, and so may go far sooner than this.", "Some of these results are doubtful; see the notes after them."], "vibrations": "calculated and estimated", "notes_on_the_results": {"doubts": ["By r²SCAN+rVV10 at 250 °C its product mostly falls back, so its rate of crossing is an upper limit on its decomposing by this path.", "Bonds other than its own changed too, and the energies include that.", "In 2 PC₄H₁₀O₃* → P₂C₈H₁₈O₅* + H₂O* nothing was followed to the gas. Its products lie where the path ended, which may be far above their lowest places. So the molecule may decompose nearly as fast as it crosses that top."]}}}, "SiO₂": {"form": "a layer of PC₄H₁₀O₃ from BuPO₃H₂, held by O–Si bonds, in place of some of the face's OH (BuPO₃H₂ + OH* → PC₄H₁₀O₃* + H₂O)", "molecules_in_the_cell": 5, "molecules_per_nm2": 3.4, "height_Å": 6.0, "bonds_to_the_face": {"O–Si": {"for_each_molecule": 1.0, "mean_Å": 1.62}}, "hydrogen_bonds": {"the face's O–H to its O": {"for_each_molecule": 0.2, "mean_Å": 1.59}, "its O–H to the face's O": {"for_each_molecule": 0.2, "mean_Å": 1.89}}, "share_of_the_face_hidden_from_above": 0.88, "widest_opening_from_above_Å": 2.2, "widest_opening_with_one_missing_Å": 2.9, "face's_protons_left_in_the_cell": {"O–H": 1}, "energy_of_adding_the_first_eV": {"r²SCAN+rVV10": -1.03, "rev-vdW-DF2": -1.0, "optB88-vdW": -1.17, "HSE06-D3(BJ)": -1.16, "ωB97M-V": -1.01, "spread": "0.17 eV (17%)"}, "loss_by_heat": {"equation": "C₄H₁₀O₃P* + H* → BuPO₃H₂", "doubts": ["Some of these results are doubtful; see the notes after them."], "note": "In r²SCAN+rVV10 its top is crossed far faster than this, and the rate is set by the escape of what leaves.", "reaction_energy_with_the_by_product_in_the_gas_eV": {"r²SCAN+rVV10": 3.76, "rev-vdW-DF2": 3.46, "optB88-vdW": 3.73, "HSE06-D3(BJ)": 3.72, "ωB97M-V": 3.72, "spread": "0.30 eV (8%)"}, "vibrations": "calculated", "notes_on_the_results": {"doubts": ["The layer is crowded, in that its weakest molecule gains 0.4 eV less than a lone one in r²SCAN+rVV10. Any one molecule's loss can relieve that, so a fast loss may only thin the layer.", "At the end of the path of C₄H₁₀O₃P* + H* → BuPO₃H₂, what should leave has given a proton away, and is still bonded to the face's Si. So that state isn't the equation's products, and no energy is given for those on the surface."]}}, "loss_by_H₂": {"equation": "C₄H₁₀O₃P* + H₂ → BuPO₃H₂ + H*", "doubts": ["Some of these results are doubtful; see the notes after them."], "vibrations": "calculated", "notes_on_the_results": {"doubts": ["The layer is crowded, in that its weakest molecule gains 0.4 eV less than a lone one in r²SCAN+rVV10. Any one molecule's loss can relieve that, so a fast loss may only thin the layer."]}}}}, "precursor_on_a_full_layer": {"Ru(0001)": {"cell": "1.57 nm², with 262 atoms in the slab and its layer, 2×2 k-points and a cutoff of 540 eV", "doubts": ["Some of these results are doubtful; see the notes after them."], "whole_molecule": {"shortest_distances_Å": {"its H to an inhibitor's H": 2.05}, "height_of_its_Ru_above_the_undisturbed_layer's_highest_heavy_atom_Å": 2.6, "bader_charge_of_the_bound_molecule_e": 0.01, "binding_energy_eV": {"r²SCAN+rVV10": -0.75, "rev-vdW-DF2": -0.69, "optB88-vdW": -1.03, "spread": "0.34 eV (45%)"}, "vibrations": "estimated", "desorption": {"log10_prefactor_per_second_at_250_C": 19.1, "log10_rate_constant_per_second": {"r²SCAN+rVV10": [11.5, 13.0, "at once"], "rev-vdW-DF2": [12.2, "at once", "at once"], "optB88-vdW": [8.1, 10.2, 11.6], "spread": [4.1, null, null]}}}, "notes_on_the_results": {"doubts": ["The bound precursor comes within 2.8 Å of its periodic image, so its energy includes that contact.", "The search met a form of the layer that lies 0.36 eV below the one that it was given, and its energies count from that."]}}, "SiO₂": {"cell": "1.45 nm², with 181 atoms in the slab and its layer, 1×1 k-points and a cutoff of 540 eV", "not_searched": ["The clean face's reaction O–H* + Ru(PhEt)(Et-chd) → O–Ru(Et-chd)(PhEt·H)* wasn't searched here."], "whole_molecule": {"shortest_distances_Å": {"its H to an inhibitor's O": 2.36}, "height_of_its_Ru_above_the_undisturbed_layer's_highest_heavy_atom_Å": 0.5, "bader_charge_of_the_bound_molecule_e": 0.02, "binding_energy_eV": {"r²SCAN+rVV10": -0.95, "rev-vdW-DF2": -0.87, "optB88-vdW": -1.23, "HSE06-D3(BJ)": -0.97, "spread": "0.36 eV (38%)"}, "vibrations": "estimated", "desorption": {"log10_prefactor_per_second_at_250_C": 19.1, "log10_rate_constant_per_second": {"r²SCAN+rVV10": [10.4, 12.1, "at once"], "rev-vdW-DF2": [11.4, 12.9, "at once"], "optB88-vdW": [7.0, 9.4, 10.9], "HSE06-D3(BJ)": [10.2, 11.9, 13.0], "spread": [4.4, 3.5, null]}}}, "fastest_reaction_by_r²SCAN+rVV10_at_250_C": {"equation": "[C₄H₁₀O₃P]* + Ru(PhEt)(Et-chd) → [C₄H₁₀O₃P]Ru(PhEt)* + Et-chd, where the inhibitor's group is in square brackets", "sort": "an attack at a lone pair of the inhibitor's O", "reaction_energy_with_the_by_product_in_the_gas_eV": {"r²SCAN+rVV10": 2.77, "rev-vdW-DF2": 2.79, "optB88-vdW": 2.47, "HSE06-D3(BJ)": 2.65, "spread": "0.32 eV (12%)"}, "vibrations": "estimated", "notes_on_the_results": {"doubts": ["Its energy rises all the way to its products, with no transition state.", "In the learned potential its products didn't keep the equation's bonds while they lay together on the surface, so only their energy apart is given."]}}}}, "precursor_on_a_layer_with_one_molecule_missing": {"Ru(0001)": {"cell": "1.57 nm², with 244 atoms in the slab and its layer, 2×2 k-points and a cutoff of 540 eV", "whole_molecule": {"shortest_distances_Å": {"its H to an inhibitor's H": 2.04}, "height_of_its_Ru_above_the_undisturbed_layer's_highest_heavy_atom_Å": 1.8, "bader_charge_of_the_bound_molecule_e": 0.02, "binding_energy_eV": {"r²SCAN+rVV10": -0.78, "rev-vdW-DF2": -0.66, "optB88-vdW": -1.01, "spread": "0.35 eV (45%)"}, "vibrations": "estimated", "desorption": {"log10_prefactor_per_second_at_250_C": 19.1, "log10_rate_constant_per_second": {"r²SCAN+rVV10": [11.1, 12.6, "at once"], "rev-vdW-DF2": [12.5, "at once", "at once"], "optB88-vdW": [8.4, 10.5, 11.8], "spread": [4.1, null, null]}}}, "notes_on_the_results": {"doubts": ["The search met a form of the layer that lies 0.59 eV below the one that it was given, and its energies count from that."]}}, "SiO₂": {"cell": "1.45 nm², with 165 atoms in the slab and its layer, 1×1 k-points and a cutoff of 540 eV", "doubts": ["Some of these results are doubtful; see the notes after them."], "not_searched": ["The clean face's reaction O–H* + Ru(PhEt)(Et-chd) → O–Ru(Et-chd)(PhEt·H)* wasn't searched here."], "whole_molecule": {"shortest_distances_Å": {"its H to an inhibitor's H": 2.11}, "height_of_its_Ru_above_the_undisturbed_layer's_highest_heavy_atom_Å": -1.6, "bader_charge_of_the_bound_molecule_e": 0.01, "binding_energy_eV": {"r²SCAN+rVV10": -0.94, "rev-vdW-DF2": -0.89, "optB88-vdW": -1.44, "HSE06-D3(BJ)": -1.07, "spread": "0.55 eV (59%)"}, "vibrations": "estimated", "desorption": {"log10_prefactor_per_second_at_250_C": 19.1, "log10_rate_constant_per_second": {"r²SCAN+rVV10": [9.2, 11.1, 12.3], "rev-vdW-DF2": [9.8, 11.6, 12.8], "optB88-vdW": [3.3, 6.3, 8.3], "HSE06-D3(BJ)": [7.6, 9.8, 11.3], "spread": [6.5, 5.3, 4.5]}}}, "other_reactions": [{"equation": "O–H* + Ru(PhEt)(Et-chd) → O–Ru(PhEt)(Et-chd·H)*", "doubts": ["Some of these results are doubtful; see the notes after them."], "r²SCAN+rVV10": {"reaction_energy_eV": 0.76}, "notes_on_the_results": {"doubts": ["At 250 °C its product mostly falls back.", "Its saddle wasn't followed down to the reactants and the products."]}}], "notes_on_the_results": {"doubts": ["D3's coefficients for Ru switch near these structures, by a step of about 0.12 eV for each such atom, so HSE06-D3(BJ)'s values are less sure."]}}}, "comparison": {"about": "These are calculated steps on ideal slabs, and no forecast of whether or where a film grows, even where the methods agree. A rule that we built on such steps called 22 of 50 published cases of selective deposition rightly (44%), where always saying “no selectivity” gets 25. What follows comes from the same states as the rates above. The precursor's uptake is how often an empty site gains it for at least a second. Where the bound molecule stays that long, every collision is assumed to count, less any that a calculated saddle before that state turns back. Otherwise it's the collisions times the chance of its likeliest reaction that leaves its central atom there. It has a range where a product can fall back or carry that atom off, or where the whole molecule, if it ignored its neighbours, would fill most sites but leaves within a second, as the further step that uses that state up takes a second or no time. Where r²SCAN+rVV10 has a by-product leave within that second, its calculated exit is the further step, and gives no range. By our own criterion the inhibitor stays where a lone molecule takes the layer's form within 100 s at 100 Pa, and then can't return to the gas within a second. A form that loses an H to a metal, or an acidic one to a bare metallic nitride's N or a metal's adsorbed O (whose hop to the metal is assumed), stays instead unless it's over 0.2 eV uphill in free energy, with that H adsorbed or gone as H₂ at 0.1 Pa, and always where we lack the H's energy. The layer is then taken to be complete, unless heat removes one of its molecules, or takes one over the top of a scission on a metal (other than a β hydrogen's), within a second, which may only thin it, and the precursor then has no rate. Nor has it where a form that wouldn't last crosses such a top, or loses one of two fragments other than H, sooner than it returns to the gas. Otherwise, where no form stays the surface is taken to be clean, though a few molecules may still break there, and where only another form does, whose layer wasn't calculated, the precursor has no rate. A layer is full by our own cut-off on what a further molecule gains, and a missing molecule's site is as it was before the inhibitor came. Further bonds, cross-links and reactions of a molecule's leftover ligands are left out, and only a few sorts of loss were searched. A form that has given off a by-product is assumed not to return, though on a hydroxylated oxide it might, by taking a neighbouring OH's proton.", "the_inhibitor's_fate": {"Ru(0001)": {"note": "These leave out a possible way of decomposing, which wasn't searched.", "rev-vdW-DF2": ["stays", "stays", "thins or decomposes"], "optB88-vdW": ["stays", "stays", "thins or decomposes"]}, "SiO₂": {"r²SCAN+rVV10": ["stays", "stays", "stays"], "rev-vdW-DF2": ["stays", "stays", "stays"], "optB88-vdW": ["stays", "stays", "stays"], "HSE06-D3(BJ)": ["stays", "stays", "stays"], "ωB97M-V": ["stays", "stays", "stays"]}}, "log10_of_the_precursor's_uptake_on_Ru(0001)_over_that_on_SiO₂": {"without the inhibitor": {"r²SCAN+rVV10": ["0.0 to 4.4", "0.2 to 7.4", "0.9 to 8.5"], "rev-vdW-DF2": ["0.5 to 6.6", "1.4 to 9.2", "2.1 to 9.3"], "optB88-vdW": [0.9, "0.0 to 4.6", "0.0 to 5.8"], "spread": [5.7, 4.6, 3.5]}}, "at_250_C": {"the inhibitor": "By r²SCAN+rVV10, on Ru(0001) the inhibitor stays, and on SiO₂ it stays. On Ru(0001) the layer may decompose far sooner than calculated, by a scission that wasn't searched. On Ru(0001) no rate is given for the layer's loss by H₂. The film's own surface is like Ru(0001), so in this model further doses of the inhibitor would fare on the film as they do there.", "without the inhibitor": "By r²SCAN+rVV10, on Ru(0001) the precursor binds by 3.4 eV and stays, and is assumed to be taken up at every collision, which is an upper limit, as any barrier on its way in is left out. On Ru(0001) its bound state already has a bond far longer than in the gas, and so is partly reacted. On SiO₂ the precursor is taken up by reacting (O–H* + Ru(PhEt)(Et-chd) → O–Ru(PhEt)(Et-chd·H)*), at very roughly 10^-3 s⁻¹, or at very roughly 10^4 s⁻¹ if that product, which can fall back, is used up at once. On SiO₂ the top is approximate, so the rate is rough. On SiO₂ part of that reaction's way has no calculated top, so the rate may be too high. On SiO₂ that reaction may have an easier way than the one that is given, so the rate may be too low. Its calculated uptake is left undecided between the two by r²SCAN+rVV10 and optB88-vdW, but at least tenfold faster on Ru(0001) by rev-vdW-DF2."}}, "run_times": {"about": "Measured hours of all the calculations that this pair draws on, most of which other records share. A card is a GPU.", "programs": ["dft", "dft", "PET-MAD-S 1.6.0", "dft-python", "simple-dftd3 1.7"], "r²SCAN+rVV10": {"core_hours": 2896.26, "card_hours": 0.61}, "rev-vdW-DF2": {"core_hours": 277.17}, "optB88-vdW": {"core_hours": 319.54}, "HSE06-D3(BJ)": {"core_hours": 57.47, "card_hours": 0.28}, "ωB97M-V": {"core_hours": 3.34, "card_hours": 0.65}, "searches, and other runs": {"core_hours": 1574.98, "card_hours": 0.41}}}